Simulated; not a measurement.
{"material": "amorphous SiO₂/largely crystalline HfO₂ with an oxide layer of 50% Mo and 50% Yb", "family": "dipole layers between amorphous silica and largely crystalline hafnia", "design": {"dopant": "Yb", "codopant": "Mo", "share": 50}, "added_cations_1e14_per_cm2": {"Mo": 3.63, "Yb": 3.63}, "method": "Learned potentials made this structure. NEP89 quenched the two films, and PET-MAD relaxed them, and then, with every mass set to 25 u, melted the middle of the stack at 5000 K, held it at 3200 K for 4.5 ps, cooled it to 1400 K in 9 ps and then to 100 K, and relaxed it. r²SCAN in VASP at 420 eV (PAW, Γ point, dipole correction) then relaxed it for up to 12 steps, towards 0.12 eV/Å. Atoms tagged 0 stayed where the potentials put them, and those tagged 2 moved as one body. A threshold shift is the vacuum step of a blank, which is the same stack with a layer of HfO₂, less this stack's. The learned potential is poor for open 4f shells, so it melted Lu in place of Yb, and only the DFT relaxation tells the two apart. There Yb is trivalent, with its 4f electrons held in the core, so their levels are left out of the gap. Our DFT code has no PAW file of Eu, Gd or Yb with 4f in the core, so VASP calculated these cells. The undoped ones are our DFT code's.", "check_against_measurements": "This method missed its check: for six elements, differences between mean shifts were 0.32 V off, where 0.25 was allowed and predicting no change gives 0.44. That supports a large change's direction, and not its size. The other quantities are unchecked. No measured shift was compared for Mo. No measured shift was compared for Yb.", "limits": "There is no silicon channel, gate metal or fixed charge, and the layer was put at the interface by hand. The potentials have no explicit long-range electrostatics. PET-MAD's energies favour large dipoles more than r²SCAN's do, so it probably exaggerates differences between layers. The slab's free faces can set its gap. The melt's height is fixed by an assumed volume for each oxide, which the added thickness mostly repeats.", "note": "This is one small glass. Its step scatters from glass to glass by 0.6 to 1.2 V, depending on the layer, so only the mean of many is a prediction. A state's shares are of its weight inside VASP's PAW spheres, and another division would give other shares.", "zero_of_the_shifts": "The blank only adds HfO₂ to HfO₂, which should shift nothing, yet its vacuum step lies 0.26 ± 0.05 V from that of the stack with no layer, for an unknown cause. So the zero of these shifts is unsure by about that much, and those from the blank were mostly more negative than the measured ones. This layer's mean shift is negative from the blank and positive from the stack with no layer, so the calculation doesn't show which way it moves a threshold.", "threshold_shift_of_all_cells_V": {"mean": -0.118, "standard_error": 0.078, "cells": 128, "mean_from_the_stack_with_no_layer": 0.147}, "r2SCAN": {"vacuum_step_hafnia_less_silica_eV": -2.476, "slab_gap_eV": 2.834, "highest_filled_state_shares": {"O": 0.97, "Si": 0.01, "Hf": 0.0, "Mo": 0.01, "Yb": 0.0}, "lowest_empty_state_shares": {"O": 0.24, "Si": 0.0, "Hf": 0.03, "Mo": 0.68, "Yb": 0.05}, "threshold_shift_V": 0.905, "largest_force_left_eV_per_angstrom": 1.283, "dopants": {"Mo": {"effective_coordination_number": 4.19, "oxygen_bond_angstrom": 1.805, "share_of_its_oxygens_on_Si": 0.37, "share_of_its_oxygens_on_Hf": 0.21}, "Yb": {"effective_coordination_number": 5.52, "oxygen_bond_angstrom": 2.211, "share_of_its_oxygens_on_Si": 0.41, "share_of_its_oxygens_on_Hf": 0.45}}, "Si_O_Si_bridges": 40, "oxygens_on_one_Si": 16, "O_O_bonds": 0}, "structure_from_the_learned_potentials": {"cell_angstrom": [10.5, 10.5, 30.0], "elements": "O Si Si O O Si Si O O Si O O O O O O Si Si O O O O O Si O O O O O Si O O Si Si Si O O O O O Si O Si O O Si O Si O O O O O O Si Si Si O Si O Si O O O O O Si Si Si O O O O O O O Hf O O Hf Hf O Hf O Hf O O Hf O O O Hf O O Hf O Hf O O Hf O O O O Hf O O O Hf Hf O O O Hf O Hf O Hf O O O Hf O Hf O Hf O O O Hf O O Hf O O Hf O Hf O O O Hf O O O O O O O O Mo O O O Yb O Mo O Yb Mo O O Mo O O Yb Yb O O O", "tags": "01110110100100100000110011110000010110001101001101000110001101001101100012212112121121211212222111121122221221122221211121122112121112212211212211111111111111111111111111", "positions_angstrom": [[3.617, 1.126, 7.374], [6.01, 5.712, 14.391], [8.091, 0.747, 11.768], [8.266, 1.104, 10.206], [2.63, 7.328, 5.547], [4.047, 6.477, 12.144], [1.702, 1.105, 10.862], [6.095, 4.151, 5.784], [4.569, 5.972, 13.583], [1.507, 3.139, 6.17], [9.418, 0.23, 6.001], [1.807, 8.111, 9.948], [2.141, 4.634, 5.931], [0.182, 6.115, 5.993], [5.766, 3.043, 10.241], [10.441, 2.784, 5.837], [6.279, 2.517, 5.974], [1.749, 6.162, 6.323], [7.219, 9.412, 6.852], [8.988, 1.961, 7.924], [2.185, 10.144, 11.433], [7.815, 2.25, 12.426], [2.459, 2.173, 5.273], [8.832, 9.543, 6.953], [3.917, 5.163, 11.165], [5.141, 7.469, 11.309], [8.831, 7.315, 11.029], [2.781, 7.484, 12.266], [9.32, 8.074, 6.557], [2.61, 7.685, 8.642], [4.846, 8.746, 6.314], [6.202, 2.205, 7.573], [6.778, 5.261, 6.774], [9.973, 9.435, 13.124], [9.443, 6.507, 6.929], [0.358, 1.069, 9.905], [4.25, 2.891, 12.424], [1.699, 2.822, 7.764], [9.465, 6.393, 8.56], [7.808, 2.2, 5.522], [4.935, 7.261, 17.651], [6.856, 6.388, 9.836], [3.26, 8.761, 6.09], [8.606, 4.691, 10.663], [5.09, 1.649, 5.257], [9.194, 1.832, 6.299], [2.862, 1.628, 9.853], [1.82, 8.564, 11.489], [9.324, 9.931, 8.452], [6.281, 4.828, 11.869], [3.969, 6.852, 8.956], [2.619, 8.9, 7.568], [6.53, 4.688, 8.274], [0.392, 8.476, 12.218], [5.003, 3.904, 11.442], [3.077, 2.262, 8.401], [6.088, 8.315, 7.22], [6.265, 6.781, 6.73], [8.516, 6.191, 9.949], [1.674, 2.077, 12.16], [3.602, 1.123, 5.743], [7.003, 10.12, 11.983], [8.343, 5.433, 6.43], [1.749, 6.509, 7.93], [9.562, 0.302, 12.369], [5.404, 8.043, 16.383], [5.746, 3.326, 8.651], [9.431, 0.919, 9.126], [5.425, 7.121, 9.708], [5.972, 8.356, 8.852], [3.092, 10.142, 5.24], [4.138, 3.494, 8.501], [9.206, 0.878, 19.007], [0.259, 7.961, 22.736], [0.308, 9.712, 24.691], [6.729, 9.559, 20.904], [1.674, 9.711, 23.216], [6.724, 6.213, 21.074], [2.463, 2.839, 17.322], [6.922, 2.704, 23.235], [0.015, 8.03, 20.632], [5.511, 0.959, 22.746], [5.553, 4.468, 20.566], [6.297, 2.673, 21.15], [9.514, 4.455, 24.327], [1.559, 4.665, 19.169], [8.366, 9.708, 24.757], [8.453, 2.853, 18.736], [4.294, 0.093, 17.539], [8.034, 4.454, 22.948], [6.954, 4.346, 19.113], [6.922, 6.205, 23.234], [3.109, 9.709, 24.751], [8.368, 6.208, 24.756], [1.673, 2.71, 23.214], [4.23, 9.572, 20.811], [5.258, 7.889, 20.598], [1.418, 2.785, 21.087], [4.142, 6.191, 20.66], [6.926, 9.706, 23.23], [9.428, 9.758, 20.893], [1.409, 9.798, 21.025], [5.552, 2.704, 24.707], [5.507, 4.454, 22.748], [1.672, 6.211, 23.216], [2.788, 7.961, 22.932], [9.401, 6.24, 20.933], [8.037, 7.956, 22.943], [9.512, 7.957, 24.326], [8.035, 6.149, 19.431], [4.257, 3.876, 19.203], [5.508, 7.95, 22.748], [8.367, 2.704, 24.76], [9.514, 0.958, 24.325], [5.553, 6.203, 24.707], [0.89, 1.766, 16.771], [0.257, 4.46, 22.735], [5.435, 0.82, 20.665], [3.735, 1.335, 19.908], [3.496, 3.487, 14.87], [0.31, 2.71, 24.692], [2.552, 2.829, 19.338], [1.367, 7.96, 19.097], [4.255, 4.458, 24.329], [5.552, 9.707, 24.698], [2.612, 6.383, 19.322], [1.283, 1.2, 18.985], [2.791, 0.958, 22.93], [7.289, 9.769, 17.425], [4.256, 7.957, 24.329], [1.421, 6.289, 21.101], [8.909, 7.977, 19.128], [0.046, 0.983, 20.609], [2.787, 4.463, 22.933], [0.308, 6.208, 24.693], [8.039, 9.832, 19.326], [0.262, 0.964, 22.735], [4.257, 0.957, 24.327], [6.222, 7.131, 18.749], [1.312, 2.018, 14.887], [8.039, 0.957, 22.94], [0.093, 4.577, 20.607], [3.11, 2.71, 24.743], [3.11, 6.211, 24.748], [5.733, 5.358, 15.921], [1.197, 10.159, 17.037], [9.412, 2.821, 20.538], [3.868, 5.996, 17.644], [8.648, 8.762, 13.71], [6.162, 0.064, 15.345], [0.526, 8.81, 16.02], [6.766, 7.119, 14.052], [9.66, 2.621, 17.17], [9.385, 4.744, 18.872], [2.715, 9.894, 19.244], [3.998, 8.104, 18.792], [2.859, 2.259, 13.722], [5.908, 2.354, 16.891], [4.4, 4.006, 16.75], [5.878, 0.574, 17.01], [1.543, 7.462, 15.988], [6.636, 1.039, 19.022], [8.027, 4.066, 12.414], [0.444, 9.725, 14.434], [7.122, 4.527, 14.02], [7.259, 8.057, 12.144], [7.265, 8.644, 15.505], [9.491, 4.495, 13.116], [3.584, 0.798, 14.09], [9.381, 8.319, 16.371]]}, "structure_after_r2SCAN": {"cell_angstrom": [10.5, 10.5, 30.0], "elements": "O Si Si O O Si Si O O Si O O O O O O Si Si O O O O O Si O O O O O Si O O Si Si Si O O O O O Si O Si O O Si O Si O O O O O O Si Si Si O Si O Si O O O O O Si Si Si O O O O O O O Hf O O Hf Hf O Hf O Hf O O Hf O O O Hf O O Hf O Hf O O Hf O O O O Hf O O O Hf Hf O O O Hf O Hf O Hf O O O Hf O Hf O Hf O O O Hf O O Hf O O Hf O Hf O O O Hf O O O O O O O O Mo O O O Yb O Mo O Yb Mo O O Mo O O Yb Yb O O O", "tags": "01110110100100100000110011110000010110001101001101000110001101001101100012212112121121211212222111121122221221122221211121122112121112212211212211111111111111111111111111", "positions_angstrom": [[3.617, 1.126, 7.374], [6.202, 6.312, 14.307], [8.38, 1.089, 11.884], [8.391, 1.196, 10.275], [2.63, 7.328, 5.547], [4.205, 6.587, 12.079], [1.75, 1.111, 10.864], [6.095, 4.151, 5.784], [4.777, 6.176, 13.505], [1.507, 3.139, 6.17], [9.418, 0.23, 6.001], [1.772, 8.11, 9.926], [2.141, 4.634, 5.931], [0.182, 6.115, 5.993], [5.832, 3.042, 10.231], [10.441, 2.784, 5.837], [6.279, 2.517, 5.974], [1.749, 6.162, 6.323], [7.219, 9.412, 6.852], [8.988, 1.961, 7.924], [2.232, 10.132, 11.411], [8.346, 2.604, 12.465], [2.459, 2.173, 5.273], [8.832, 9.543, 6.953], [4.273, 5.259, 11.117], [5.238, 7.638, 11.267], [8.632, 7.873, 10.754], [2.864, 7.479, 12.178], [9.32, 8.074, 6.557], [2.61, 7.685, 8.642], [4.846, 8.746, 6.314], [6.202, 2.205, 7.573], [6.778, 5.261, 6.774], [10.126, 9.499, 13.124], [9.443, 6.507, 6.929], [0.436, 1.055, 9.858], [4.187, 2.93, 12.362], [1.699, 2.822, 7.764], [9.465, 6.393, 8.56], [7.808, 2.2, 5.522], [5.043, 7.913, 17.739], [6.878, 6.326, 9.89], [3.26, 8.761, 6.09], [8.921, 5.29, 10.986], [5.09, 1.649, 5.257], [9.194, 1.832, 6.299], [2.915, 1.637, 9.865], [1.852, 8.558, 11.463], [9.324, 9.931, 8.452], [6.489, 4.439, 12.2], [3.969, 6.852, 8.956], [2.619, 8.9, 7.568], [6.53, 4.688, 8.274], [0.444, 8.442, 12.233], [5.184, 3.861, 11.498], [3.077, 2.262, 8.401], [6.088, 8.315, 7.22], [6.265, 6.781, 6.73], [8.513, 6.527, 9.947], [1.683, 2.063, 12.175], [3.602, 1.123, 5.743], [7.183, 10.641, 12.334], [8.343, 5.433, 6.43], [1.749, 6.509, 7.93], [9.808, 0.399, 12.369], [5.547, 8.595, 16.439], [5.746, 3.326, 8.651], [9.481, 0.92, 9.124], [5.458, 7.1, 9.702], [5.972, 8.356, 8.852], [3.092, 10.142, 5.24], [4.138, 3.494, 8.501], [8.981, 1.707, 19.148], [0.288, 8.649, 22.75], [0.337, 10.4, 24.705], [6.743, 10.228, 21.012], [1.702, 10.399, 23.23], [6.778, 6.896, 21.117], [2.473, 3.459, 17.316], [6.951, 3.392, 23.248], [0.06, 8.777, 20.652], [5.54, 1.647, 22.76], [5.618, 5.122, 20.551], [6.336, 3.319, 21.126], [9.543, 5.143, 24.34], [1.657, 5.345, 19.175], [8.395, 10.396, 24.77], [8.588, 3.717, 18.723], [4.201, 0.71, 17.457], [8.063, 5.142, 22.962], [7.036, 5.098, 19.119], [6.951, 6.893, 23.248], [3.138, 10.397, 24.764], [8.397, 6.896, 24.77], [1.702, 3.398, 23.227], [4.206, 10.198, 20.856], [5.302, 8.561, 20.662], [1.475, 3.473, 21.1], [4.206, 6.838, 20.637], [6.954, 10.394, 23.244], [9.439, 10.478, 20.861], [1.408, 10.493, 21.056], [5.581, 3.392, 24.721], [5.536, 5.142, 22.762], [1.701, 6.899, 23.23], [2.817, 8.649, 22.946], [9.479, 6.958, 20.98], [8.066, 8.644, 22.957], [9.541, 8.645, 24.34], [8.117, 6.901, 19.509], [4.325, 4.43, 19.258], [5.537, 8.638, 22.761], [8.396, 3.392, 24.774], [9.543, 1.646, 24.339], [5.582, 6.891, 24.721], [0.907, 2.365, 16.765], [0.286, 5.148, 22.749], [5.35, 1.457, 20.723], [3.656, 1.928, 19.92], [3.617, 3.616, 14.843], [0.338, 3.398, 24.706], [2.576, 3.482, 19.323], [1.422, 8.647, 19.148], [4.284, 5.146, 24.342], [5.581, 10.395, 24.711], [2.684, 7.054, 19.302], [1.199, 1.874, 18.981], [2.82, 1.646, 22.944], [7.418, 10.492, 17.361], [4.285, 8.645, 24.342], [1.512, 6.984, 21.111], [8.962, 8.706, 19.172], [0.017, 1.713, 20.618], [2.816, 5.151, 22.946], [0.337, 6.896, 24.707], [7.972, 10.528, 19.349], [0.291, 1.652, 22.748], [4.286, 1.645, 24.341], [6.317, 7.923, 18.858], [1.346, 2.368, 14.892], [8.068, 1.645, 22.954], [0.207, 5.322, 20.621], [3.139, 3.398, 24.757], [3.139, 6.899, 24.762], [5.926, 5.689, 15.747], [1.054, 10.764, 17.028], [9.512, 3.621, 20.521], [4.077, 6.588, 17.689], [8.767, 8.927, 13.733], [6.136, 0.679, 15.353], [0.578, 9.262, 16.115], [6.488, 7.876, 14.059], [9.741, 3.317, 17.172], [9.507, 5.547, 18.869], [2.707, 10.541, 19.264], [4.034, 8.756, 18.795], [2.894, 2.388, 13.725], [5.933, 2.943, 16.969], [4.434, 4.527, 16.613], [5.834, 1.156, 17.025], [1.613, 7.965, 16.381], [6.346, 1.34, 19.041], [8.456, 4.474, 12.582], [0.686, 9.808, 14.38], [7.676, 5.691, 13.804], [7.259, 8.585, 12.145], [7.279, 9.293, 15.44], [9.921, 4.506, 13.42], [3.537, 0.901, 14.161], [9.399, 8.841, 16.367]]}, "run_times": ["melt and quench of 2 cells with the learned potential PET-MAD, 64 runs (170 atoms): 2,215 to 4,688 s each on 4 vCPUs (AMD EPYC, Intel Xeon).", "r²SCAN relaxation in VASP, 128 runs (170 atoms): 1,305 to 7,396 s each on 16 vCPUs (AMD EPYC, Intel Xeon).", "HSE06 single point in VASP, 4 runs (170 atoms): 1,923 to 3,424 s each on 16 vCPUs (AMD EPYC, Intel Xeon)."]}